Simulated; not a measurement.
{"formula": "Y4Pd6Pt7", "space_group": "Im-3m", "property": "electric field gradients and quadrupole couplings", "method": {"name": "r²SCAN", "program": "our DFT code", "known_error": "These runs use's own PAW data, which differ from the ground state's."}, "notes": ["The gradients are for atoms at rest. Vzz is the tensor's principal value of largest size. A coupling is the size of eQVzz/h, for the isotope's tabulated quadrupole moment Q (Stone, IAEA, INDC(NDS)-0833, 2021). A site's number counts its element's sites in the structure's order.", "Spin–orbit coupling is left out, which can move the gradients at and beside Pt. In our tests it moved some heavy elements' by next to nothing, and Bi's in Bi₂Se₃ by over half."], "caution": "Some of these results are doubtful; see the notes after them.", "values": {"sites": {"Y": {"Vzz_1e21_V_per_m2": 3.18, "asymmetry": 0.0}, "Pd": {"Vzz_1e21_V_per_m2": -6.66, "asymmetry": 0.0, "isotope": "105Pd", "quadrupole_coupling_size_MHz": 106, "highest_NQR_line_MHz": 31.9}, "Pt1": {"Vzz_1e21_V_per_m2": 0.0}, "Pt2": {"Vzz_1e21_V_per_m2": -14.5, "asymmetry": 0.0, "Vzz_axis": "along ⟨100⟩"}}}, "structure": {"cell": {"a": 8.472}, "sites": [["Y", "8c", 0.25, 0.25, 0.25], ["Pd", "12e", 0.3012, 0, 0], ["Pt", "2a", 0, 0, 0], ["Pt", "12d", 0.25, 0, 0.5]], "relaxed_in": "r²SCAN", "starting_structure": "a calculated one from the Alexandria database"}, "ground_state": {"method": "r²SCAN", "program": "our DFT code", "energy_above_hull_meV_per_atom": 79, "magnetic_order": "none"}, "notes_on_the_results": {"notes": ["By Löwdin's projections in our DFT code, Pt2's d orbitals hold 9.10 electrons, and dxy + dx²−y² − (dxz + dyz)/2 − dz² is +0.08, with z along the axis of Vzz. These counts move charge from anions to cations, so they compare only between sites with like neighbours, and to about 0.03 electron. A positive imbalance makes Vzz more positive, but uneven p orbitals, which aren't counted, often outweigh it.", "The gradient at Pd and Pt2 is what is left of large parts that cancel. In our repeats of gradients over 0.3 × 10²¹ V/m² that passed our other checks, our DFT code's and VASP's sizes differed by over a quarter at 3 of 36 sites of Pd.", "At Y and Pd, a coarser mesh of k-points may change the gradient by up to a quarter, or by 0.04 × 10²¹ V/m² where it is small.", "We haven't compared a gradient at Pt2 with measurement, so the known error doesn't cover it."]}, "run_times": {"this_property": ["Our DFT code, r²SCAN single point with electric field gradients (17 atoms, 9×9×9 k-mesh): 42 s on 4 vCPUs (Intel Xeon).", "Our DFT code, r²SCAN single point with electric field gradients on a coarser k-mesh as a check (17 atoms, 7×7×7 k-mesh): 46 s on 4 vCPUs (Intel Xeon).", "Our DFT code, r²SCAN single point (17 atoms, 7×7×7 k-mesh): 51 s on 4 vCPUs (Intel Xeon).", "Together these used 9.3 vCPU-minutes."]}}